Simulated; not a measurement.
{"formula": "Tl2(SH)Br", "space_group": "P2_1/m", "property": "refractive index and optical absorption", "method": {"name": "r²SCAN+rVV10 by independent particles, moved to HSE06's gap, without excitons, local fields, phonons or spin–orbit coupling", "program": "dft", "known_error": "In our tests on 54 crystals with direct gaps over 1.2 eV, it missed the refractive index measured below the gap by 3% on average, while Abbe numbers were about a quarter too high, and absorption near the edge was often only half the measured."}, "notes": ["If p, d or f levels of Tl form a band edge, spin–orbit coupling mixes them, which can shrink the spread between polarisations.", "The onsets share the error of HSE06's gap. In our tests on ten halides of Tl or Pb, HSE06 without spin–orbit coupling missed the measured gap by 0.3 eV on average, either way.", "In our tests on five halides of Tl or Pb, HSE06's gap with the coupling was 0.4 to 1.0 eV narrower than the measured one.", "Coordinates of k are in the reciprocal axes of the conventional cell.", "The remaining notes are on the crystal's structure and ground state.", "Without spin–orbit coupling, the gap in r²SCAN+rVV10 of a halide of Tl or Pb is typically about 10% too narrow.", "With spin–orbit coupling a gap in r²SCAN+rVV10 is usually too narrow, so it needn't be nearer the real one than the gap without."], "caution": "Some of these results are doubtful; see the notes after them.", "values": {"refractive_index_at_long_wavelengths": 2.48, "electronic_permittivity": 6.16, "refractive_index_at_589_nm": 2.73, "refractive_index_at_589_nm_by_polarisation": {"at 8° from a": 2.59, "nearly perpendicular to the ab plane": 2.73, "along b": 2.88}, "birefringence_at_long_wavelengths": 0.17, "birefringence_at_589_nm": 0.293, "abbe_number": null, "onset_of_direct_absorption_at_1_per_μm_eV": 2.42, "onset_above_band_gap_eV": 0.1, "onset_of_direct_absorption_at_10_per_μm_eV": 3.05, "direct_absorption_at_589_nm_per_μm": 0, "efficiency_of_an_ideal_solar_cell_0.5_μm_thick_by_direct_absorption_percent": 13.3}, "structure": {"cell": {"a": 6.442, "b": 4.6, "c": 9.246, "beta": 109.22}, "sites": [["Tl", "2e", 0.2664, 0.25, 0.4336], ["Tl", "2e", 0.2823, 0.25, 0.9949], ["H", "2e", 0.5671, 0.25, 0.7743], ["S", "2e", 0.7871, 0.25, 0.8055], ["Br", "2e", 0.76, 0.25, 0.3001]], "relaxed_in": "r²SCAN+rVV10", "starting_structure": "a calculated one, made by putting other elements into a structure from the Materials Project or the Crystallography Open Database and relaxing it with the learned potential PET-OMat"}, "ground_state": {"method": "r²SCAN+rVV10", "program": "dft", "energy_above_hull_meV_per_atom": 14, "magnetic_order": "none"}, "notes_on_the_results": {"notes": ["Every transition is moved up by 0.32 eV, which makes the least direct gap 2.37 eV, as in HSE06. The band gap in HSE06 is 2.32 eV, and without phonons nothing is absorbed between the two.", "The transition across r²SCAN+rVV10's least direct gap, at a point near k = (0.5, 0.39, 0), is allowed: its Kane energy 2|p|²/m is 2.02 eV, as a mean over polarisations.", "Some polarisation reaches 1 per μm at 2.38 eV, and at 2.73 eV all of them do, a spread of 0.35 eV. The first polarisation lies along b and the last at 10° from a, 90° apart.", "Up to 9 eV, the mean ε₂, smoothed by 0.1 eV, has a peak of 10 at 4.9 eV.", "The mean index rises by 0.2924 from 656 to 486 nm, for an Abbe number of 5.9, which doesn't count, since the crystal absorbs at or near those wavelengths.", "Sunlight (AM1.5G) offers 8.7 mA/cm² above the band gap of 2.32 eV, of which a film 500 nm thick on a mirror, with no reflection at its front, absorbs 7.2 by direct transitions. With only the radiative loss of a perfect absorber with that gap, a film's efficiency would be 13.3%.", "Spin–orbit coupling, which is left out, narrows the least direct gap by 0.19 eV, and may move the onsets by as much.", "The remaining notes are on the crystal's structure and ground state.", "The crystal's relaxation moved far from the starting structure."]}, "run_times": {"this_property": ["HSE06 single point with band energies (10 atoms, 36 k-points, bands at 9 k-points): 7 s on 16 vCPUs (AMD EPYC).", "r²SCAN+rVV10 single point with independent-particle optics (10 atoms, 72 k-points, 36-point k-mesh for the optics, 88 bands, k·p interpolation between the k-points): 29 s on 4 vCPUs (AMD EPYC).", "r²SCAN+rVV10 single point with independent-particle optics (10 atoms, 72 k-points, 1 k-point for the optics, 19 empty bands): 16 s on 4 vCPUs (AMD EPYC).", "Together these used 4.9 vCPU-minutes."]}}